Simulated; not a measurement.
{"formula": "HgBeS2", "space_group": "Cm", "property": "infrared spectrum", "method": {"name": "r²SCAN, from the harmonic vibrations at Γ and the Born charges", "program": "dft", "known_error": "In our tests of r²SCAN on 200 measured infrared and Raman lines of 41 crystals, half of the frequencies were within 1.6% and nine in ten within 7%, soft ones worst, but no intensity was compared with a measurement."}, "notes": ["By symmetry, the optical modes are 14A′ + 7A″, seen in both Raman and infrared spectra.", "Only a few kinds of bond are examined in naming a mode's motion, so it may also stretch others.", "The lines are at their harmonic, transverse frequencies. Stability away from Γ wasn't calculated. Intensities are areas, averaged over directions and for a mole of the formula as it's written. A relative one has the largest as 100. Brackets give the direction of the field that is absorbed. Only the main shares of the kinetic energy are given.", "The values leave out spin–orbit coupling.", "The remaining notes are on the crystal's structure and ground state.", "The gap in r²SCAN is typically 20 to 30% too narrow, by our tests."], "caution": "Some of these results are doubtful; see the notes after them.", "structure": {"cell": {"a": 12.43, "b": 3.705, "c": 6.781, "beta": 98.11}, "sites": [["Hg", "2a", 0, 0, 0], ["Hg", "2a", 0.2387, 0, 0.713], ["Be", "2a", 0.4894, 0, 0.4629], ["Be", "2a", 0.7501, 0, 0.2336], ["S", "2a", 0.2088, 0, 0.075], ["S", "2a", 0.4451, 0, 0.7473], ["S", "2a", 0.66, 0, 0.4761], ["S", "2a", 0.9224, 0, 0.3217]], "relaxed_in": "r²SCAN", "starting_structure": "a calculated one from the Alexandria database"}, "values": {"infrared_active_lines": 21, "strongest_line_cm-1": 441, "its_intensity_km_per_mol": 385, "total_intensity_km_per_mol": 2116, "highest_polar_longitudinal_frequency_cm-1": 591, "lines": [{"frequency_cm-1": 21, "symmetry": "A″ (∥ b)", "relative_intensity": 0, "raman_active": true, "kinetic_energy": "Hg 95%"}, {"frequency_cm-1": 45, "symmetry": "A′ (⊥ b)", "relative_intensity": 0, "raman_active": true, "kinetic_energy": "Hg 87%"}, {"frequency_cm-1": 63, "symmetry": "A′ (⊥ b)", "relative_intensity": 1, "raman_active": true, "kinetic_energy": "Hg 92%"}, {"frequency_cm-1": 63, "symmetry": "A″ (∥ b)", "relative_intensity": 13, "raman_active": true, "kinetic_energy": "S 61%, Hg 23%, Be 15%"}, {"frequency_cm-1": 106, "symmetry": "A′ (⊥ b)", "relative_intensity": 19, "raman_active": true, "kinetic_energy": "S 60%, Hg 27%"}, {"frequency_cm-1": 159, "symmetry": "A″ (∥ b)", "relative_intensity": 0, "raman_active": true, "kinetic_energy": "S 80%, Be 19%"}, {"frequency_cm-1": 175, "symmetry": "A′ (⊥ b)", "relative_intensity": 29, "raman_active": true, "kinetic_energy": "S 67%, Hg 25%"}, {"frequency_cm-1": 229, "symmetry": "A″ (∥ b)", "relative_intensity": 22, "raman_active": true, "kinetic_energy": "S 94%"}, {"frequency_cm-1": 231, "symmetry": "A″ (∥ b)", "relative_intensity": 1, "raman_active": true, "kinetic_energy": "S 95%"}, {"frequency_cm-1": 243, "symmetry": "A′ (⊥ b)", "relative_intensity": 0, "raman_active": true, "kinetic_energy": "S 81%"}, {"frequency_cm-1": 262, "symmetry": "A′ (⊥ b)", "relative_intensity": 12, "raman_active": true, "kinetic_energy": "S 93%"}, {"frequency_cm-1": 272, "symmetry": "A′ (⊥ b)", "relative_intensity": 9, "raman_active": true, "kinetic_energy": "S 93%"}, {"frequency_cm-1": 307, "symmetry": "A′ (⊥ b)", "relative_intensity": 6, "raman_active": true, "kinetic_energy": "S 96%"}, {"frequency_cm-1": 319, "symmetry": "A′ (⊥ b)", "relative_intensity": 1, "raman_active": true, "kinetic_energy": "S 96%"}, {"frequency_cm-1": 341, "symmetry": "A′ (⊥ b)", "relative_intensity": 4, "raman_active": true, "kinetic_energy": "S 98%"}, {"frequency_cm-1": 398, "symmetry": "A″ (∥ b)", "relative_intensity": 35, "raman_active": true, "kinetic_energy": "Be 78%, S 22%", "motion": "stretches Be–S"}, {"frequency_cm-1": 441, "symmetry": "A″ (∥ b)", "relative_intensity": 100, "raman_active": true, "kinetic_energy": "Be 81%, S 19%", "motion": "stretches Be–S"}, {"frequency_cm-1": 497, "symmetry": "A′ (⊥ b)", "relative_intensity": 73, "raman_active": true, "kinetic_energy": "Be 79%, S 21%", "motion": "stretches Be–S"}, {"frequency_cm-1": 511, "symmetry": "A′ (⊥ b)", "relative_intensity": 65, "raman_active": true, "kinetic_energy": "Be 89%", "motion": "stretches Be–S"}, {"frequency_cm-1": 537, "symmetry": "A′ (⊥ b)", "relative_intensity": 83, "raman_active": true, "kinetic_energy": "Be 93%", "motion": "stretches Be–S"}, {"frequency_cm-1": 547, "symmetry": "A′ (⊥ b)", "relative_intensity": 75, "raman_active": true, "kinetic_energy": "Be 87%", "motion": "stretches Be–S"}]}, "ground_state": {"method": "r²SCAN", "program": "dft", "energy_above_hull_meV_per_atom": 78, "magnetic_order": "none"}, "notes_on_the_results": {"notes": ["The second strongest line, at 537 cm⁻¹, is 83% as strong as the strongest, so a small error could make them change places.", "The Born charges, as means over directions and each element's atoms, are 2.49 for Hg, 1.86 for Be and −2.18 for S. A line's dipole needn't follow from the mean Born charges, since their principal values run from −2.76 to −1.85 for S."]}, "run_times": {"this_property": ["r²SCAN DFPT Γ-point phonons, permittivity and Born charges with their ground state (8 atoms, 162 k-points, further k-points of its own for the field's response): 2.8 min on 16 vCPUs (Intel Xeon)."]}}